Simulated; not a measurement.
{"formula": "Ra3CoNb2O9", "space_group": "P-3m1", "property": "magnetic ground state among collinear orders", "method": {"name": "r²SCAN+U (U = 2.3 eV on Co)", "program": "dft", "known_error": "On oxides and halides with a U in our tests, it told rightly whether a magnet has a net moment or is an antiferromagnet in 158 of 184, missed measured ordered moments by 0.3 μB on average, and gave an order to 10 of 11 that really have none."}, "notes": ["The moments are spins alone, and a site's is that within a sphere whose radius is about 0.4 of its atom's shortest bond.", "The values with spin–orbit coupling rest on a further run, with no atom moved and the spins started along c. All the others leave it out.", "Nearly all the compounds of Ra from which the hull is built are copies of like elements' compounds, so a missing competing phase is likelier than usual.", "In our tests on oxides, the gap in r²SCAN with a U missed measured ones by 0.5 eV on average, and was about as often too wide as too narrow.", "The nearest spins form triangles, whose three spins can't all be opposed. So a non-collinear order, which this search leaves out, may be lower."], "caution": "Some of these results are doubtful; see the notes after them.", "structure": {"cell": {"a": 5.866, "c": 7.201}, "sites": [["Ra", "1a", 0, 0, 0], ["Ra", "2d", "1/3", "2/3", 0.335], ["Co", "1b", 0, 0, 0.5], ["Nb", "2d", "1/3", "2/3", 0.8236], ["O", "3e", 0.5, 0, 0], ["O", "6i", 0.1738, 0.8262, 0.6774]], "relaxed_in": "r²SCAN+U (U = 2.3 eV on Co)", "starting_structure": "a guess, made by putting other elements into another crystal's structure, with its cell estimated from like compounds, by learned potentials and a fit to DFT's volumes"}, "values": {"magnetic_order": "antiferromagnetic", "kind_of_order_is_decided_in_this_method": true, "net_moment_μB_per_formula_unit": 0.0, "site_moments_μB": {"Co": [2.67, -2.67]}, "with_spin_orbit": {"sizes_of_spin_moments_μB": {"Co": 2.67}}, "without_it_on_the_same_k_points": {"sizes_of_spin_moments_μB": {"Co": 2.67}}, "list_of_orders": [{"order": "the ground state's order (spins opposed in 2/3 of the Co–Co pairs at 5.87 Å and all at 7.20 Å)", "energy_meV_per_magnetic_atom": -1.6}, {"order": "spins opposed in none of the Co–Co pairs at 5.87 Å and all at 7.20 Å", "energy_meV_per_magnetic_atom": -1.3}, {"order": "spins opposed in 2/3 of the Co–Co pairs at 5.87 Å and none at 7.20 Å", "energy_meV_per_magnetic_atom": -0.8}, {"order": "parallel spins", "energy_meV_per_magnetic_atom": 0}]}, "ground_state": {"method": "r²SCAN+U", "program": "dft", "energy_above_hull_meV_per_atom": 0}, "notes_on_the_results": {"notes": ["By their coarse meshes of k-points, the list's energies can be several meV off.", "The crystal's relaxation began in space group C2/m with 15 atoms in the primitive cell, and ended within 0.03 Å of the higher symmetry of space group P-3m1.", "Spins are opposed in 2/3 of the Co–Co pairs at 5.87 Å and in all at 7.20 Å. The spins form alternating (011) layers, 4.2 Å apart.", "This is the lowest state found from five collinear starts. The list's distances and energies, per Co, are from rougher runs with fewer k-points, on the structure relaxed from parallel spins. With the two compared states relaxed and with the full k-points, this state lies 0.7 meV per Co below parallel spins. The list leaves out the state without moments, which lies at +2594.", "The electrons with a U may settle in several states, and this is the lowest that a search found in this cell."]}}